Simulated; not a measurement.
{"formula": "Fr2SbF8", "space_group": "C2/m", "property": "magnetocrystalline anisotropy and orbital moments", "method": {"name": "r²SCAN with spin–orbit coupling, by second variation with a local stand-in for r²SCAN's exchange–correlation kernel in the spins' response", "program": "dft", "known_error": "Our tests hardly cover such a crystal, and so don't give its error."}, "notes": ["These values belong to the calculated collinear order, which may well not be the real one, and another order would have others.", "With so heavy an element, second variation can be a third off a self-consistent result.", "The finest k-mesh has 288 points, with 152 empty bands and a smearing of 0.05 eV.", "The anisotropy is for 0 K, and includes the dipolar energy.", "An element's sites are numbered as they come in the structure.", "The remaining notes are on the crystal's structure and ground state.", "Nearly all the compounds of Fr from which the hull is built are copies of like elements' compounds, so a missing competing phase is likelier than usual.", "Where the moments lie on non-metals, the gap in r²SCAN can be far narrower than a hybrid functional's.", "r²SCAN can choose the wrong magnetic order, or give one to a crystal that really has none."], "caution": "Some of these results are doubtful; see the notes after them.", "values": {"anisotropy_constant_MJ_per_m3": 0.061, "anisotropy_energy_meV_per_magnetic_atom": 0.052, "easy_axis": "b", "hard_axis": "[−0.85 0 1]", "direction_is_clear_of_the_known_error": null}, "structure": {"cell": {"a": 12.534, "b": 8.82, "c": 5.33, "beta": 112.41}, "sites": [["Fr", "4i", 0.3247, 0, 0.7117], ["Sb", "2a", 0, 0, 0], ["F", "4i", 0.0887, 0, 0.7827], ["F", "4i", 0.4403, 0, 0.3136], ["F", "8j", 0.0994, 0.1515, 0.2222]], "relaxed_in": "r²SCAN", "starting_structure": "a guess, made by putting other elements into another crystal's structure, with its cell estimated from like compounds, by learned potentials and a fit to DFT's volumes"}, "ground_state": {"method": "r²SCAN", "program": "dft", "energy_above_hull_meV_per_atom": 45, "magnetic_order": "ferromagnetic", "kind_of_order_is_decided_in_this_method": false}, "notes_on_the_results": {"notes": ["These values may be far off, even in sign, since it is an insulator in which F's moment isn't that of a d shell.", "Spin–orbit coupling is added to the collinear state by second variation. In r²SCAN the spin moments within atomic spheres are F2 0.48 μB. Without spin–orbit coupling, and on a rough k-mesh, the gap is about 2.4 eV.", "The easiest direction comes out as b. Spins along [0.31 0 1] cost 0.052 meV per magnetic atom more, and along [−0.85 0 1], the hardest, 0.057. The barrier between the first two is K = 0.061 MJ/m³. In our tests on insulators semilocal functionals have missed by as much as this K, so which direction is easiest is in some doubt.", "In meV per magnetic atom, the energy along [0.31 0 1] less that along b is made of +0.055 from spin–orbit coupling in second variation and −0.003 from the dipolar fields of every atom's moment, an anion's too (without a sample's shape). Half the change in each element's spin–orbit energy is Fr +0.053, Sb +0.000, F −0.001. That splits what two elements cause together equally between them, and would add up to the first part if second order were exact.", "Orbital moments within atomic spheres are all under 0.002 μB.", "The remaining notes are on the crystal's structure and ground state.", "The magnetic order is undecided, since the lowest states are too close to rank with confidence."]}, "run_times": {"this_property": ["r²SCAN single point with force-theorem magnetic anisotropy (11 atoms, 36 k-points, spin-polarised): 85 s on 4 vCPUs (Intel Xeon).", "r²SCAN single point with force-theorem magnetic anisotropy (11 atoms, 36 k-points, 288-point k-mesh for the non-self-consistent bands, spin-polarised): 91 s on 16 vCPUs (Intel Xeon).", "pymatgen, Ewald sums of magnetic dipoles: 2 s on 4 vCPUs (AMD EPYC).", "Together these used 30 vCPU-minutes."]}}